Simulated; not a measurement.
{"formula": "RuP4", "space_group": "P-1", "property": "point defect", "of": {"defect": "Se on P's site", "site": ["P", "2i", 0.1787, 0.1616, 0.7849]}, "method": {"name": "r²SCAN supercell at one k-point, searched from several starting structures in PBEsol, corrected for its size, and set against HSE06's band edges", "program": "VASP 6.6.1, with our DFT code for the band edges and the permittivity, and pydefect 0.10.1 for the correction"}, "notes": ["Only the nearest neighbours are listed, so longer bonds may be left out.", "The remaining notes are on the crystal's structure and ground state.", "The gap in r²SCAN is typically 20 to 30% too narrow, by our tests."], "caution": "Some of these results are doubtful; see the notes after them.", "structure": {"cell": {"a": 4.732, "b": 7.17, "c": 7.548, "alpha": 111.1, "beta": 90.37, "gamma": 100.52}, "sites": [["Ru", "1a", 0, 0, 0], ["Ru", "2i", 0.0587, 0.6265, 0.3291], ["P", "2i", 0.1787, 0.1616, 0.7849], ["P", "2i", 0.2059, 0.7042, 0.8759], ["P", "2i", 0.273, 0.4272, 0.4508], ["P", "2i", 0.3409, 0.914, 0.5625], ["P", "2i", 0.3912, 0.1691, 0.2316], ["P", "2i", 0.4016, 0.6317, 0.0993]], "relaxed_in": "r²SCAN", "starting_structure": "a measured one from the Crystallography Open Database"}, "values": {"host_band_gap_eV": 1.93, "stable_charges": [1, 0], "further_charges_may_be_stable": true, "transition_levels": [{"charges": "+1/0", "above_valence_band_eV": 1.91, "below_conduction_band_eV": 0.02, "kind": "shallow donor"}], "formation_energy_with_fermi_level_at_valence_band_top_eV": {"+1": -0.13, "0": 1.78}, "formation_energy_with_fermi_level_in_mid_gap_eV": 0.83, "growth_for_these_energies": {"favours_the_defect": "most", "chemical_potentials_from_elements_at_0_K_eV": {"Se": -0.02, "P": -0.19}, "in_equilibrium_with": ["solid P₂Se₇ (structure by analogy)", "solid RuPSe from our own calculations"]}}, "ground_state": {"method": "r²SCAN", "program": "our DFT code", "energy_above_hull_meV_per_atom": 0, "magnetic_order": "none"}, "notes_on_the_results": {"notes": ["Charges from +1 to −1 were calculated, in a supercell of 75 atoms whose images lie 10.2 Å apart. There, at one mean-value k-point, away from Γ, VASP relaxed twelve defect structures with PBEsol, and then, with r²SCAN, the best at each charge that the defect held. A relaxation stops, often at its first step in the second functional, once it is predicted to gain under 4 meV more in the first or 8 meV in the second, and that gain is counted. One that runs out of steps may have up to 50 meV left. The size correction (after Kumagai and Oba) uses a static permittivity of 17.8 to 19.6 by axis. Of three sites it is on the one that is lowest at a charge of +1, by 0.10 and 0.18 eV in PBEsol. Its other charges were started only there, and on another site its levels may differ. Of the six sites that P has, only three were calculated.", "Aligned by the mean electrostatic potential, HSE06's valence-band top lies 0.39 eV below r²SCAN's, and its conduction-band bottom 0.21 eV above r²SCAN's, whose gap is 1.32 eV with the supercell's settings. Unless it is said below, a deep level stays put while those edges move, so its depth changes by that edge's shift.", "The level (+1/0) is shallow: no deeper state of its electron was found by a search that began in PBEsol, and a hydrogen-like model with a calculated band mass of 0.5 free-electron masses binds it by roughly 0.019 eV.", "At a charge of +1, it has 2 P at 2.33 Å and 2 Ru at 2.46 to 2.49 Å, where P had 2 P at 2.21 Å and 2 Ru at 2.39 to 2.42 Å.", "This method can miss carriers that trap themselves on low-spin Co in its oxides, so it may miss one on Ru here, and a shallow level may in truth be deep. At a charge of −1 the extra electrons spread widely from each of the search's usual starting structures that settled in PBEsol, whose conduction band lies too low. A DX centre isn't ruled out.", "With the Fermi level at the valence-band top, the formation energy is 4.07 eV at a charge of −1. By these runs that charge is never stable, and in a larger cell the defect may not keep it.", "With the Fermi level less than 0.13 eV above the valence-band top its energy is below zero, so it would form until it had pushed the Fermi level back."], "on_the_method": {"known_error": "Twenty donors' levels were 0.15 eV from measured ones on average, but the seven deeper than 0.1 eV were 0.4 off and the worst 1.4; formation energies were 0.5 eV off for Schottky and Frenkel pairs, nearly all in halides, and a like calculation of neutral oxygen vacancies was 0.8 eV off."}}, "run_times": {"this_property": ["Our DFT code, r²SCAN single point (15 atoms, 45 k-points): 9 s on 4 vCPUs (AMD EPYC).", "Our DFT code, HSE06 single point with band energies (15 atoms, 72 k-points, bands at 8 k-points): 4.9 min on 16 vCPUs (AMD EPYC).", "Our DFT code, r²SCAN single point with band energies (15 atoms, 96 k-points, bands at 4 k-points): 10 s on 16 vCPUs (Intel Xeon).", "Our DFT code, r²SCAN DFPT Γ-point phonons, permittivity and Born charges with their ground state (15 atoms, 72 k-points, 240-point k-mesh for the density and further k-points of its own for the field's response): 2.2 min on 16 vCPUs (AMD EPYC).", "pydefect, finite-size charge corrections, 12 runs: 2 to 3 s each on 4 vCPUs (AMD EPYC), summing to 30 s.", "Its runs, timed or not, include those on the perfect crystal, and any on an element, but not those behind its hull of competing phases."]}}